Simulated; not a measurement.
{"formula": "Zr2Ir4Zn3", "space_group": "C2/m", "property": "optical response and colour of a metal", "method": {"name": "r²SCAN", "program": "dft", "known_error": "In our tests on 21 metals, its reflectance near 633 nm missed the measured one by 4 percentage points in the median, but by 19 to 28 in copper, TiN and AuAl₂, and in an earlier test by 38 in VN."}, "notes": ["The spectrum is that of independent particles, without local fields or spin–orbit coupling. The free electrons' damping isn't calculated, but taken as 0.1 eV. The transitions between bands are smeared by 0.1 eV, and their lifetimes, which would smooth peaks and dips, are left out.", "A reflectance is a flat surface's at normal incidence, and the colour is that of its mirror reflection in daylight. They and ε are means over polarisations. The film is free-standing and has that mean ε, and the sunlight is AM1.5G. The sphere is far smaller than the wavelength, and a value for a range is a mean over photon energy.", "The lowest plasmon is taken as the first energy at which ε₁ rises through zero with an ε₂ under 2, or under 5 if that zero is sharp. The strongest peak of energy loss can lie far higher. Over 8 eV ε₁ often grazes zero, so the plasmon can be many eV wide, and another zero could have counted. Its energy hasn't been tested against measurement."], "values": {"unscreened_plasma_energy_of_free_electrons_eV": 3.39, "least_unscreened_plasma_energy_over_polarisations_eV": 3.05, "polarisation_of_plasmon_and_onset": "in the direction in which the crystal conducts best", "lowest_plasmon_eV": 15.29, "interband_onset_eV": null, "reflectance_percent": {"450 nm": 50, "550 nm": 53, "633 nm": 54, "650 nm": 54}, "permittivity_at_633_nm": {"ε1": 6.3, "ε2": 21}, "interband_ε2": {"0.5 eV": 83, "0.75 eV": 67, "1 eV": 41, "1.25 eV": 27, "1.5 eV": 23, "2 eV": 22, "3 eV": 18, "5 eV": 12}, "colour_CIELAB": {"L*": 78, "a*": 0, "b*": 3, "C*": 3}, "sunlight_absorbed_by_an_opaque_piece_percent": 43, "daylight_through_a_10_nm_film_percent": 21, "width_of_hyperbolic_range_eV": 0.0, "absorption_of_a_small_sphere_in_water_um2_per_um3": {"400 to 700 nm": 12, "700 to 1350 nm": 4.3}, "mean_interband_ε2_from_800_to_2500_nm": 45}, "structure": {"cell": {"a": 8.498, "b": 4.128, "c": 8.228, "beta": 105.44}, "sites": [["Zr", "4i", 0.3239, 0, 0.7783], ["Ir", "4i", 0.0205, 0, 0.3473], ["Ir", "4i", 0.3397, 0, 0.1114], ["Zn", "2a", 0, 0, 0], ["Zn", "4i", 0.3491, 0, 0.4406]], "relaxed_in": "r²SCAN", "starting_structure": "a calculated one from the Alexandria database"}, "ground_state": {"method": "r²SCAN", "program": "dft", "energy_above_hull_meV_per_atom": 71, "magnetic_order": "none"}, "notes_on_the_results": {"notes": ["The free electrons' plasma energy is 3.39 eV (3.7 at 32° from c, 3.3 along b and 3.0 at 48° from a). The plasmon is given for light polarised in the direction in which the crystal conducts best. That polarisation's ε₁ first rises through zero at 0.30 eV, but with an ε₂ of 206 that is too damped to count as a plasmon. The lowest zero that is sharp, or has little loss, is the plasmon at 15.29 eV.", "For light polarised in the direction in which the crystal conducts best, the ε₂ of the transitions between bands is already over 1 at 0.3 eV, the lowest energy that is looked at, so no onset is given. A clear window, in which it stays under 1 just above the plasmon, is looked for only where the plasmon lies under 5 eV.", "At 633 nm, by axis, ε is −6.7 + 19i at 33° from c, 10 + 23i at 48° from a and 15 + 22i along b. Depending on the polarisation, the reflectance runs from 50 to 61%, a contrast of 10 points by the unrounded values.", "The absorption of a small sphere of it in water has no strong, clear peak between 0.5 and 5 eV, but rises to 43 μm² per μm³ by 5 eV. The sphere's plasmon needs ε₁ near −3.5 and a small ε₂.", "From 0.59 eV to 2.74 eV, ε₁ is negative for one polarisation and positive for another, and that is the widest of several such stretches. But to count as hyperbolic it has to be larger in size than ε₂ in both, and no such range is 0.05 eV wide. Within that stretch it comes nearest at 1.60 eV, where ε is −12 + 22i at 34° from a and 11 + 19i along b."]}, "run_times": {"this_property": ["r²SCAN single point with independent-particle optics (9 atoms, 480 k-points, 240-point k-mesh for the optics, 138 bands, k·p interpolation between the k-points): 3.6 min on 4 vCPUs (Intel Xeon)."]}}